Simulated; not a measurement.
{"formula": "Sc3Ir4Zn", "space_group": "R-3m", "property": "optical response and colour of a metal", "method": {"name": "r²SCAN", "program": "dft", "known_error": "In our tests on 21 metals, its reflectance near 633 nm missed the measured one by 4 percentage points in the median, but by 19 to 28 in copper, TiN and AuAl₂, and in an earlier test by 38 in VN."}, "notes": ["The spectrum is that of independent particles, without local fields or spin–orbit coupling. The free electrons' damping isn't calculated, but taken as 0.1 eV. The transitions between bands are smeared by 0.1 eV, and their lifetimes, which would smooth peaks and dips, are left out.", "A reflectance is a flat surface's at normal incidence, and the colour is that of its mirror reflection in daylight. They and ε are means over polarisations. The film is free-standing and has that mean ε, and the sunlight is AM1.5G. The sphere is far smaller than the wavelength, and a value for a range is a mean over photon energy. The dip is the lowest clear local minimum from 390 to 750 nm, and its place is only rough.", "The lowest plasmon is taken as the first energy at which ε₁ rises through zero with an ε₂ under 2, or under 5 if that zero is sharp. The strongest peak of energy loss can lie far higher. Over 8 eV ε₁ often grazes zero, so the plasmon can be many eV wide, and another zero could have counted. Its energy hasn't been tested against measurement."], "caution": "The crystal's structure or ground state is in some doubt; see the notes after the results.", "structure": {"cell": {"a": 4.472, "c": 21.842}, "sites": [["Sc", "3a", 0, 0, 0], ["Sc", "6c", 0, 0, 0.246], ["Ir", "6c", 0, 0, 0.1248], ["Ir", "6c", 0, 0, 0.3756], ["Zn", "3b", 0, 0, 0.5]], "relaxed_in": "r²SCAN", "starting_structure": "a guess, made by putting other elements into another crystal's structure, and relaxing or resizing it with learned potentials"}, "values": {"unscreened_plasma_energy_of_free_electrons_eV": 5.73, "least_unscreened_plasma_energy_over_polarisations_eV": 5.66, "polarisation_of_plasmon_and_onset": "none, as they are those of the mean ε", "lowest_plasmon_eV": 12.98, "interband_onset_eV": null, "reflectance_percent": {"450 nm": 38, "550 nm": 51, "633 nm": 57, "650 nm": 58}, "permittivity_at_633_nm": {"ε1": -5.1, "ε2": 16}, "dip_in_reflectance": {"wavelength_nm": 400, "reflectance_percent": 36}, "interband_ε2": {"0.5 eV": 47, "0.75 eV": 13, "1 eV": 34, "1.25 eV": 31, "1.5 eV": 21, "2 eV": 15, "3 eV": 9.6, "5 eV": 16}, "plasmonic_quality_−ε1/ε2_at_633_nm": 0.32, "colour_CIELAB": {"L*": 77, "a*": 1, "b*": 14, "C*": 14}, "sunlight_absorbed_by_an_opaque_piece_percent": 40, "daylight_through_a_10_nm_film_percent": 32, "width_of_hyperbolic_range_eV": 0.0, "absorption_of_a_small_sphere_in_water_um2_per_um3": {"400 to 700 nm": 19, "700 to 1350 nm": 5.3}, "mean_interband_ε2_from_800_to_2500_nm": 26}, "ground_state": {"method": "r²SCAN", "program": "dft", "energy_above_hull_meV_per_atom": 14, "magnetic_order": "none"}, "notes_on_the_results": {"notes": ["The free electrons' plasma energy is 5.73 eV (5.7 across c and 5.9 along c). The mean ε₁ first rises through zero at 2.51 eV, but with an ε₂ of 10 that is too damped to count as a plasmon. The lowest zero that is sharp, or has little loss, is the plasmon at 12.98 eV.", "Up to 8 eV, the mean ε₂ of the transitions between bands has local peaks of 40 at 1.1 eV and 17 at 4.6 eV. It is already over 1 at 0.3 eV, the lowest energy that is looked at, so no onset is given. A clear window, in which it stays under 1 just above the plasmon, is looked for only where the plasmon lies under 5 eV.", "Between 0.5 and 5 eV, a small sphere of it in water absorbs with its most prominent peak at 2.50 eV, where its cross-section for each volume is 23 μm² per μm³ and ε is 0.21 + 10i for the polarisation that absorbs most. By 5 eV that cross-section has risen further, to 34. The sphere's plasmon needs ε₁ near −3.5 and a small ε₂.", "From 2.49 eV to 2.59 eV, ε₁ is negative for one polarisation and positive for another. But to count as hyperbolic it has to be larger in size than ε₂ in both, and no such range is 0.05 eV wide. Within that stretch it comes nearest at 2.53 eV, where ε is 0.64 + 10i across c and −0.62 + 11i along c.", "The remaining notes are on the crystal's structure and ground state.", "Another structure of this formula, one from Alexandria in space group P4/mmm, lies 11 meV per atom below the crystal."]}, "run_times": {"this_property": ["r²SCAN single point with independent-particle optics (8 atoms, 500 k-points, 131 bands, k·p interpolation between the k-points): 90 s on 4 vCPUs (AMD EPYC)."]}}